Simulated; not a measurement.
{"property": "binding energies and charge levels of a defect pair", "host": "wurtzite AlN", "formula": "AlN", "space_group": "P6_3mc", "defect": "C on a site of N next to Li on a site of Al", "symbol": "C_N–Li_Al", "method": "The defects' values and the gaps are calculated by DFT, and not measured. The main ones are the hybrid HSE06's, with PBE0's and r²SCAN's beside them where those were obtained. The program is the DFT code, a plane-wave PAW code, at 420 eV, with one mean-value k-point in each supercell. In every functional the cell is held at r²SCAN's lattice, and the host's sites and the distances between them are r²SCAN's. At each charge r²SCAN relaxed many starts in the small cell (sites, bonds made or broken, spins and random moves), and the best of those in the main cell. HSE06 then relaxed the best few at the charges that might be stable, with further starts where a carrier might settle on one atom. PBE0, whose gap is wider, relaxed HSE06's lowest states again. Charged cells have Kumagai and Oba's correction (Phys. Rev. B 89, 195205), by our own code, with the static permittivity. Band edges are the perfect crystal's in the same functional, a hybrid's from a coarse mesh plus r²SCAN's change to a fine one, and they aren't shifted to the measured gap. As a check of the size, r²SCAN's lowest structures were relaxed again in the large cell. There is no spin–orbit coupling, dispersion term or vibrational energy. Each run's spin is collinear and fixed. Open shells with no net spin were tried only on dangling bonds in a covalent crystal, or where some moments had turned over by themselves. Holes on separate anions were mostly tried only with parallel spins, so their net spin is undecided.", "known_error": "Against 60 measured levels of pairs, most of them in Si and none a deep one in an oxide, this method's HSE06 missed by 0.09 eV on average and by at most 0.42, so close levels or spins may be in the wrong order, and 14 of the 60 came out metastable or at or beyond a band's edge. Against 18 measured binding energies HSE06 missed by 0.21 eV on average and by at most 0.74, nearly always binding too strongly. Other functionals' values weren't checked against measurements. Levels in wide-gap oxides and nitrides are probably less sure, since they move with the share of exact exchange. The large cell moved about 95% of r²SCAN's levels and bindings by 0.09 eV or less, though it tends to move a layered host's further. Searching 61 defects again, with three times the random moves, found a lower state in HSE06 for 5 of them, by 0.2 to 0.5 eV, and at 7 of 183 stable charges.", "definitions": "The two parts are nearest neighbours of their kinds of site, except where an atom has left its site and joins them, and an interstitial lies beside its partner or on an atom beside it. A binding energy is the separate parts' energy less the pair's, so it's positive where they attract. At a fixed charge the parts share it in the cheapest way that their counted states allow, which may leave a hole (h⁺) or an electron (e⁻) to the crystal. At a given Fermi level each has its own stable charge, and electrons come and go at that level. A neutral defect is the lowest of its neutral state and its charged ones with their carriers given to the crystal, at the band's edge or self-trapped. Each charge has the lowest sites, shape and spin that were found for it, so a level may join states on unlike sites. Levels are thermodynamic. Stable charges, structures and unlabelled values are HSE06's. A level at or just beyond an edge is of a localised state, and may lie inside the real gap, above all where HSE06's is too narrow. Another functional's values are for the same charges, from its own valence band, and may lie outside its own gap. They're left out where no such state was obtained in it, or its lowest isn't counted. A state isn't counted if a carrier has over 30% of its weight spread on the far half of the atoms, so shallow, hydrogen-like levels are missing, and such a donor or acceptor shows as charged across the gap. Nor is one in which the host breaks down at an extreme charge, by joining its anions with more holes than the parts bring or by further atoms leaving their sites, though most that have a milder charge's shape do count, as do most pairs with v_O at +2. Such states weren't searched in full. A state's energy is its cell's less the perfect cell's, with its electrons exchanged at the valence band's top and no reservoir for its atoms. Its nearest atoms are in Å from its middle. An atom's moment is the spin in its share of the cell, which can be a neighbour's dangling bond's. A small v is a vacancy.", "notes_with_values_in_HSE06_unless_they_name_another_method": ["Some of these results are doubtful; see the notes after them."], "band_gap_eV": {"HSE06": 5.6, "PBE0": 6.32, "r2SCAN": 4.88}, "binding_energies": {"at_fixed_charge": [{"reaction": "C_N(+4) + Li_Al(+1) → C_N–Li_Al(+5)", "binding_eV": {"HSE06": 5.82, "PBE0": 5.83}}, {"reaction": "C_N(+3) + Li_Al(+1) → C_N–Li_Al(+4)", "binding_eV": {"HSE06": 5.88, "PBE0": 5.9}}, {"reaction": "C_N(+1) + Li_Al(+1) + h⁺ → C_N–Li_Al(+3)", "doubt": "Undecided, since in HSE06 it would move by +0.8 eV with the rearranged states that aren't counted.", "binding_eV": {"HSE06": 5.45}}, {"reaction": "C_N(+1) + Li_Al(+1) → C_N–Li_Al(+2)", "binding_eV": {"HSE06": 4.28, "PBE0": 4.3, "r2SCAN": 3.25, "r2SCAN_in_the_large_cell": 3.26}}, {"reaction": "C_N(0) + Li_Al(-1) → C_N–Li_Al(-1)", "binding_eV": {"HSE06": 1.18, "PBE0": 1.17, "r2SCAN": 1.05, "r2SCAN_in_the_large_cell": 1.06}}, {"reaction": "C_N(-1) + Li_Al(-1) → C_N–Li_Al(-2)", "binding_eV": {"HSE06": 0.58, "PBE0": 0.59, "r2SCAN": 0.54, "r2SCAN_in_the_large_cell": 0.55}}, {"reaction": "C_N(-1) + Li_Al(-2) → C_N–Li_Al(-3)", "binding_eV": {"HSE06": -1.63, "PBE0": -1.63, "r2SCAN": -1.63, "r2SCAN_in_the_large_cell": -1.63}}], "by_fermi_level_in_HSE06": [{"fermi_level": "the valence band's top", "reaction": "C_N(+5) + Li_Al(+1) + e⁻ → C_N–Li_Al(+5)", "doubt": "Undecided, since in HSE06 it would move by -0.5 eV with the rearranged states that aren't counted.", "binding_eV": {"HSE06": 5.71}}, {"fermi_level": "mid-gap", "reaction": "C_N(-1) + Li_Al(-2) → C_N–Li_Al(-2) + e⁻", "binding_eV": {"HSE06": -0.41}}, {"fermi_level": "the conduction band's bottom", "reaction": "C_N(-1) + Li_Al(-2) → C_N–Li_Al(-3)", "binding_eV": {"HSE06": -1.63}}], "between_neutral_defects_in_HSE06": {"binding_eV": {"HSE06": 1.14}, "with_their_carriers_in_the_crystal": []}, "further_apart_in_r2SCAN": {"charge": -3, "about": "Some pairings beyond nearest neighbours, on the nearest pair's kinds of site, each relaxed once at its spin, with no search. A negative energy means that it's bound more strongly.", "pairings": [{"sites_apart_Å": 3.08, "energy_above_the_nearest_pair_eV": {"r2SCAN": -0.64}}, {"sites_apart_Å": 3.64, "energy_above_the_nearest_pair_eV": {"r2SCAN": -0.79}}, {"sites_apart_Å": 3.64, "energy_above_the_nearest_pair_eV": {"r2SCAN": -0.77}}, {"sites_apart_Å": 4.37, "energy_above_the_nearest_pair_eV": {"r2SCAN": -0.85}}, {"sites_apart_Å": 4.37, "energy_above_the_nearest_pair_eV": {"r2SCAN": -0.8}}, {"sites_apart_Å": 4.37, "energy_above_the_nearest_pair_eV": {"r2SCAN": -0.79}}]}}, "stable_charges_in_HSE06": [5, 4, 3, 2, -1, -2, -3], "charge_transition_levels": [{"transition": "(+5/+4)", "above_valence_band_eV": {"HSE06": 0.37, "PBE0": 0.74}, "below_conduction_band_in_HSE06_eV": 5.23}, {"transition": "(+4/+3)", "above_valence_band_eV": {"HSE06": 0.79, "PBE0": 1.16}, "below_conduction_band_in_HSE06_eV": 4.81}, {"transition": "(+3/+2)", "above_valence_band_eV": {"HSE06": 1.17, "PBE0": 1.55, "r2SCAN": 0.64, "r2SCAN_in_the_large_cell": 0.66}, "below_conduction_band_in_HSE06_eV": 4.43}, {"transition": "(+2/-1)", "above_valence_band_eV": {"HSE06": 1.8, "PBE0": 2.17, "r2SCAN": 1.05, "r2SCAN_in_the_large_cell": 1.05}, "below_conduction_band_in_HSE06_eV": 3.8}, {"transition": "(-1/-2)", "above_valence_band_eV": {"HSE06": 2.28, "PBE0": 2.64, "r2SCAN": 1.74, "r2SCAN_in_the_large_cell": 1.74}, "below_conduction_band_in_HSE06_eV": 3.32}, {"transition": "(-2/-3)", "above_valence_band_eV": {"HSE06": 4.02, "PBE0": 4.4, "r2SCAN": 3.52, "r2SCAN_in_the_large_cell": 3.53}, "below_conduction_band_in_HSE06_eV": 1.57}], "levels_of_metastable_charges_between": [{"transition": "(+2/+1)", "above_valence_band_eV": {"HSE06": 2.27, "r2SCAN": 1.47}, "below_conduction_band_in_HSE06_eV": 3.33}, {"transition": "(+1/0)", "above_valence_band_eV": {"HSE06": 2.06, "r2SCAN": 1.02}, "below_conduction_band_in_HSE06_eV": 3.54}, {"transition": "(0/-1)", "above_valence_band_eV": {"HSE06": 1.06, "r2SCAN": 0.66}, "below_conduction_band_in_HSE06_eV": 4.53}], "parts_alone": {"C_N": {"stable_charges_in_HSE06": [5, 4, 1, 0, -1], "charge_transition_levels": [{"transition": "(+5/+4)", "above_valence_band_eV": {"HSE06": 0.11, "PBE0": 0.48, "r2SCAN": -0.63, "r2SCAN_in_the_large_cell": -0.66}, "below_conduction_band_in_HSE06_eV": 5.49}, {"transition": "(+4/+1)", "above_valence_band_eV": {"HSE06": 0.26, "PBE0": 0.64, "r2SCAN": -0.43, "r2SCAN_in_the_large_cell": -0.46}, "below_conduction_band_in_HSE06_eV": 5.33}, {"transition": "(+1/0)", "above_valence_band_eV": {"HSE06": 0.71, "PBE0": 1.08, "r2SCAN": 0.24, "r2SCAN_in_the_large_cell": 0.24}, "below_conduction_band_in_HSE06_eV": 4.89}, {"transition": "(0/-1)", "above_valence_band_eV": {"HSE06": 1.69, "PBE0": 2.06, "r2SCAN": 1.22, "r2SCAN_in_the_large_cell": 1.22}, "below_conduction_band_in_HSE06_eV": 3.91}], "levels_of_metastable_charges_between": [{"transition": "(+4/+3)", "above_valence_band_eV": {"HSE06": 0.43, "PBE0": 0.81, "r2SCAN": -0.13, "r2SCAN_in_the_large_cell": -0.15}, "below_conduction_band_in_HSE06_eV": 5.16}, {"transition": "(+3/+2)", "above_valence_band_eV": {"HSE06": 0.47, "PBE0": 0.85, "r2SCAN": -0.67, "r2SCAN_in_the_large_cell": -0.75}, "below_conduction_band_in_HSE06_eV": 5.12}]}, "Li_Al": {"stable_charges_in_HSE06": [1, 0, -1, -2], "charge_transition_levels": [{"transition": "(+1/0)", "above_valence_band_eV": {"HSE06": 0.48, "PBE0": 0.85, "r2SCAN": 0.08, "r2SCAN_in_the_large_cell": 0.07}, "below_conduction_band_in_HSE06_eV": 5.12}, {"transition": "(0/-1)", "above_valence_band_eV": {"HSE06": 1.1, "PBE0": 1.47, "r2SCAN": 0.63, "r2SCAN_in_the_large_cell": 0.63}, "below_conduction_band_in_HSE06_eV": 4.5}, {"transition": "(-1/-2)", "above_valence_band_eV": {"HSE06": 1.81, "PBE0": 2.18, "r2SCAN": 1.35, "r2SCAN_in_the_large_cell": 1.36}, "below_conduction_band_in_HSE06_eV": 3.79}]}}, "states": [{"method": "HSE06", "charge": 6, "stable_for_fermi_levels_eV": null, "net_spin_μB": 1, "structure": "One Li lies between the sites, with 5 N at 1.87 to 2.21 Å, 1 C at 2.22 Å and 4 Al at 2.36 to 2.40 Å. One C lies between the sites, with 3 N at 1.38 to 1.41 Å, 1 Li at 2.22 Å and 2 Al at 2.29 Å. A 4-fold site of N is empty, 3.47 Å from the Li and 2.39 Å from the C. A 4-fold site of Al is empty, 1.62 Å from the Li and 1.26 Å from the C. The two empty sites are 1.89 Å apart. Those two atoms are 2.22 Å apart. Of the host's other atoms, these have drawn together: Al–N from 3.08 to 2.13 Å and Al–N from 3.08 to 2.13 Å. Of the host's other atoms, these have drawn apart: Al–N from 1.90 to 3.24 Å. Its largest moments, in μB, are 0.75 on N.", "energy_eV": {"HSE06": 471.062}, "of_which_Kumagai_Oba_correction_eV": 6.053}, {"method": "HSE06", "charge": 5, "stable_for_fermi_levels_eV": [0.0, 0.37], "net_spin_μB": 0, "structure": "One C lies between the sites, with 2 N at 1.22 to 1.24 Å and 1 Li at 2.12 Å. One Li lies between the sites, with 3 N at 1.87 to 1.95 Å, 1 C at 2.12 Å and 1 Al at 2.32 Å. A 4-fold site of N is empty, 2.60 Å from the C and 1.80 Å from the Li. A 4-fold site of Al is empty, 1.02 Å from the C and 1.21 Å from the Li. The two empty sites are 1.89 Å apart. Those two atoms are 2.12 Å apart. Of the host's other atoms, these have drawn together: Al–N from 3.08 to 2.25 Å and Al–N from 3.08 to 2.09 Å. Of the host's other atoms, these have drawn apart: Al–N from 1.90 to 3.04 Å.", "energy_eV": {"HSE06": 469.856}, "of_which_Kumagai_Oba_correction_eV": 4.279, "nearest_atoms": ["C -0.48 0.74 1.01", "Li 0.23 0.28 -0.94", "N -1.22 1.08 0.10", "N 0.03 0.42 2.09", "N 1.72 1.28 -0.42", "N 0.18 0.39 -2.87", "Al 2.03 -2.51 0.36", "Al 1.80 1.35 -2.28", "Al -1.80 -2.54 0.39", "Al -1.68 1.42 2.94", "Al 0.14 -1.45 -3.05", "Al -1.43 1.30 -2.93"]}, {"method": "HSE06", "charge": 4, "stable_for_fermi_levels_eV": [0.37, 0.79], "net_spin_μB": 1, "structure": "One C lies between the sites, with 2 N at 1.22 to 1.24 Å and 1 Li at 2.11 Å. One Li lies between the sites, with 3 N at 1.91 to 2.06 Å, 1 C at 2.11 Å and 2 Al at 2.38 to 2.64 Å. A 4-fold site of N is empty, 2.60 Å from the C and 1.61 Å from the Li. A 4-fold site of Al is empty, 1.01 Å from the C and 1.18 Å from the Li. The two empty sites are 1.89 Å apart. Those two atoms are 2.11 Å apart. Of the host's other atoms, these have drawn together: Al–N from 3.08 to 2.18 Å. Of the host's other atoms, these have drawn apart: Al–N from 1.90 to 2.96 Å. Its largest moments, in μB, are 0.24 on Al, 0.23 on Al and 0.18 on Li.", "energy_eV": {"HSE06": 470.229}, "of_which_Kumagai_Oba_correction_eV": 2.716, "nearest_atoms": ["C -0.49 0.80 0.97", "Li 0.29 0.14 -0.88", "N -1.24 1.15 0.07", "N 0.00 0.49 2.07", "N 1.70 1.34 -0.42", "N 0.15 0.42 -2.86", "Al 1.78 -2.35 0.27", "Al -1.56 -2.37 0.28", "Al -1.69 1.46 2.91", "Al 1.76 1.39 -2.28", "Al 0.11 -1.43 -2.99", "Al -1.45 1.34 -2.88"]}, {"method": "HSE06", "charge": 3, "stable_for_fermi_levels_eV": [0.79, 1.17], "net_spin_μB": 0, "structure": "One C lies between the sites, with 2 N at 1.22 to 1.24 Å, 1 Li at 2.05 Å and 1 Al at 2.34 Å. One Li lies between the sites, with 3 N at 1.87 to 2.02 Å, 1 C at 2.05 Å and 2 Al at 2.37 to 2.40 Å. A 4-fold site of N is empty, 2.64 Å from the C and 1.68 Å from the Li. A 4-fold site of Al is empty, 1.06 Å from the C and 1.06 Å from the Li. The two empty sites are 1.89 Å apart. Those two atoms are 2.05 Å apart. Of the host's other atoms, these have drawn together: Al–N from 3.08 to 2.26 Å. Of the host's other atoms, these have drawn apart: Al–N from 1.90 to 3.02 Å.", "energy_eV": {"HSE06": 471.022}, "of_which_Kumagai_Oba_correction_eV": 1.556, "nearest_atoms": ["C -0.51 0.78 0.98", "Li 0.29 0.22 -0.82", "N -1.24 1.16 0.08", "N 0.00 0.47 2.07", "Al -1.41 -2.33 0.17", "Al 1.65 -2.30 0.16", "N 1.74 1.34 -0.44", "N 0.16 0.35 -2.83", "Al 0.11 -1.52 -2.47", "Al -1.70 1.44 2.89", "Al 1.76 1.35 -2.30", "Al -1.43 1.29 -2.93"]}, {"method": "HSE06", "charge": 2, "stable_for_fermi_levels_eV": [1.17, 1.8], "net_spin_μB": 1, "structure": "One C lies 0.82 Å from a 4-fold site of Al, with 3 N at 1.45 to 1.50 Å and 1 Li at 1.87 Å. One Li lies between the sites, with 1 C at 1.87 Å, 3 N at 1.99 to 2.09 Å and 3 Al at 2.33 to 2.60 Å. A 4-fold site of N is empty, 2.71 Å from the C and 1.28 Å from the Li. Those two atoms are 1.87 Å apart. Its largest moments, in μB, are 0.56 on C.", "energy_eV": {"HSE06": 472.193}, "of_which_Kumagai_Oba_correction_eV": 0.682, "nearest_atoms": ["C -1.12 -0.64 0.75", "Li 0.04 0.01 -0.57", "N -0.63 -0.36 2.08", "N -1.84 0.42 -0.03", "N -0.57 -1.81 -0.03", "Al 2.67 -0.20 0.37", "Al 1.16 2.42 0.37", "N -0.39 -0.22 -2.61", "Al 1.23 0.71 -2.44", "Al -3.61 -0.33 0.45", "Al -2.10 -2.96 0.45", "Al -0.49 -2.03 -2.08", "Al -2.00 0.60 -2.08"], "next_state_found": {"method": "HSE06", "higher_by_eV": {"HSE06": 0.28}, "net_spin_μB": 1, "structure": "One C lies between the sites, with 2 N at 1.39 to 1.41 Å and 1 Li at 1.96 Å. One Li lies between the sites, with 3 N at 1.86 to 2.18 Å, 1 C at 1.96 Å and 1 Al at 2.36 Å. A 4-fold site of Al is empty, 1.03 Å from the C and 1.12 Å from the Li. A 4-fold site of N is empty, 2.06 Å from the C and 1.61 Å from the Li. The two empty sites are 1.89 Å apart. Those two atoms are 1.96 Å apart. Of the host's other atoms, these have drawn together: Al–N from 3.08 to 2.28 Å. Its largest moments, in μB, are 0.22 on Al, 0.19 on C, 0.12 on Al and 0.11 on Li."}}, {"method": "HSE06", "charge": 1, "stable_for_fermi_levels_eV": null, "net_spin_μB": 0, "structure": "One C lies 0.91 Å from a 4-fold site of N, with 1 N at 1.20 Å and 1 Li at 1.83 Å. One Li lies 0.80 Å from a 4-fold site of Al, with 1 C at 1.83 Å, 2 N at 1.92 to 1.93 Å and 2 Al at 2.56 to 2.57 Å. A 4-fold site of N is empty, 2.27 Å from the C and 1.76 Å from the Li. Those two atoms are 1.83 Å apart.", "energy_eV": {"HSE06": 474.464}, "of_which_Kumagai_Oba_correction_eV": 0.142}, {"method": "HSE06", "charge": 0, "stable_for_fermi_levels_eV": null, "net_spin_μB": 1, "structure": "One C lies between the sites, with 1 N at 1.54 Å and 4 Al at 1.90 to 2.27 Å. One Li lies 0.40 Å from a 4-fold site of Al, with 3 N at 1.89 to 2.00 Å. A 4-fold site of N is empty, 1.18 Å from the C and 2.30 Å from the Li. Those two atoms are 3.37 Å apart. Of the host's other atoms, these have drawn together: Al–Al from 3.07 to 2.53 Å, Al–Al from 3.07 to 2.53 Å and N–Al from 3.08 to 2.01 Å. Of the host's other atoms, these have drawn apart: Al–N from 1.90 to 2.63 Å. Its largest moments, in μB, are 0.58 on C.", "energy_eV": {"HSE06": 476.522}, "of_which_Kumagai_Oba_correction_eV": 0}, {"method": "HSE06", "charge": -1, "stable_for_fermi_levels_eV": [1.8, 2.28], "net_spin_μB": 0, "structure": "One C lies on a 4-fold site of N, with 3 Al at 1.94 Å and 1 Li at 2.52 Å. One Li lies 0.36 Å from a 4-fold site of Al, with 3 N at 1.93 to 1.94 Å. Those two atoms are 2.52 Å apart.", "energy_eV": {"HSE06": 477.587}, "of_which_Kumagai_Oba_correction_eV": 0.265, "nearest_atoms": ["C 0.00 0.00 1.26", "Li 0.00 0.00 -1.26", "N -1.66 0.96 -1.49", "N 1.66 0.96 -1.49", "N 0.00 -1.92 -1.49", "Al -1.65 0.96 1.57", "Al 1.66 0.96 1.57", "Al 0.00 -1.91 1.57"], "next_state_found": {"method": "HSE06", "higher_by_eV": {"HSE06": 0.19}, "net_spin_μB": 0, "structure": "One C lies on a 4-fold site of N, with 3 Al at 1.94 to 1.97 Å and 1 Li at 2.48 Å. One Li lies 0.32 Å from a 4-fold site of Al, with 3 N at 1.92 to 1.95 Å and 1 C at 2.48 Å. Those two atoms are 2.48 Å apart."}}, {"method": "HSE06", "charge": -2, "stable_for_fermi_levels_eV": [2.28, 4.02], "net_spin_μB": 1, "structure": "One C lies on a 4-fold site of N, with 3 Al at 1.89 Å and 1 Li at 2.21 Å. One Li lies on a 4-fold site of Al, with 3 N at 1.99 to 2.00 Å and 1 C at 2.21 Å. Those two atoms are 2.21 Å apart. Its largest moments, in μB, are 0.69 on C.", "energy_eV": {"HSE06": 479.866}, "of_which_Kumagai_Oba_correction_eV": 0.936, "nearest_atoms": ["C 0.00 0.00 1.10", "Li 0.00 0.00 -1.10", "Al -1.60 0.93 1.48", "Al 1.60 0.93 1.48", "Al 0.00 -1.85 1.48", "N -1.67 0.97 -1.61", "N 1.67 0.97 -1.61", "N 0.00 -1.93 -1.61"], "next_state_found": {"method": "HSE06", "higher_by_eV": {"HSE06": 0.08}, "net_spin_μB": 1, "structure": "One C lies on a 4-fold site of N, with 3 Al at 1.89 to 1.91 Å and 1 Li at 2.15 Å. One Li lies on a 4-fold site of Al, with 3 N at 1.98 to 2.03 Å and 1 C at 2.15 Å. Those two atoms are 2.15 Å apart. Its largest moments, in μB, are 0.70 on C."}}, {"method": "HSE06", "charge": -3, "stable_for_fermi_levels_eV": [4.02, 5.6], "net_spin_μB": 0, "structure": "One C lies 0.37 Å from a 4-fold site of N, with 4 Al at 1.85 to 2.21 Å and 1 Li at 2.18 Å. One Li lies on a 4-fold site of Al, with 3 N at 2.05 to 2.06 Å and 1 C at 2.18 Å. Those two atoms are 2.18 Å apart.", "energy_eV": {"HSE06": 483.891}, "of_which_Kumagai_Oba_correction_eV": 1.951, "nearest_atoms": ["C 0.00 0.00 1.09", "Li 0.00 0.00 -1.09", "Al -1.59 0.92 1.30", "Al 1.59 0.92 1.30", "Al 0.00 -1.84 1.30", "N -1.67 0.97 -1.80", "N 1.67 0.97 -1.80", "N 0.00 -1.93 -1.80", "Al 0.00 0.00 3.30"], "next_state_found": {"method": "HSE06", "higher_by_eV": {"HSE06": 0.27}, "net_spin_μB": 0, "structure": "One Li lies on a 4-fold site of Al, with 3 N at 1.98 to 2.09 Å, 1 C at 2.05 Å and 1 Al at 2.58 Å. One C lies on a 4-fold site of N, with 4 Al at 1.88 to 2.13 Å and 1 Li at 2.05 Å. Those two atoms are 2.05 Å apart. Of the host's other atoms, these have drawn apart: Al–N from 1.90 to 2.81 Å."}}], "search": {"charges_tried": [-5, -4, -3, -2, -1, 0, 1, 2, 3, 4, 5, 6, 7], "r2SCAN_relaxations_in_the_small_cell": 825, "r2SCAN_relaxations_in_the_main_cell": 101, "HSE06_relaxations": 47}, "host_crystal": {"lattice": "relaxed in r²SCAN", "primitive_cell_Å": ["3.1066 0.0000 0.0000", "-1.5533 2.6904 0.0000", "0.0000 0.0000 4.9785"], "atoms_Å": ["Al 0.0000 1.7936 0.0010", "Al 1.5533 0.8968 2.4902", "N 0.0000 1.7936 1.9008", "N 1.5533 0.8968 4.3900"], "static_permittivity_in_r2SCAN_xx_yy_zz": [7.7, 7.7, 9.1], "supercells": {"small": {"atoms": 72, "nearest_image_Å": 9.6}, "main": {"atoms": 160, "nearest_image_Å": 12.4, "matrix": [[-4, 0, 0], [1, -2, 2], [2, 5, 0]], "k_point": [0.188, 0.145, 0.25]}, "large": {"atoms": 320, "nearest_image_Å": 15.9}}}, "notes_on_the_results": {"notes_with_values_in_HSE06_unless_they_name_another_method": ["C_N–Li_Al(+5) is metastable: in r²SCAN the same atoms are 0.95 eV lower as another defect, which isn't counted and wasn't itself searched. There: One C lies 0.55 Å from a 4-fold site of Al, with 3 N at 1.40 to 1.44 Å and 1 Li at 2.43 Å. One Li lies between the sites, with 4 N at 2.02 to 2.45 Å, 1 C at 2.43 Å and 3 Al at 2.43 to 2.55 Å. A 4-fold site of N is empty, 2.44 Å from the C and 1.48 Å from the Li. Those two atoms are 2.43 Å apart. Of the host's other atoms, these have drawn together: Al–Al from 3.07 to 2.53 Å, Al–Al from 3.07 to 2.56 Å and Al–N from 3.08 to 2.02 Å.", "C_N–Li_Al(+5) has a charge correction of 4.3 eV, so its energy is less sure.", "C_N–Li_Al(+5) fits a point charge poorly, so its correction may be off by 0.4 eV, by a rough estimate.", "C_N–Li_Al(+4) is metastable: in r²SCAN the same atoms are 0.95 eV lower as another defect, which isn't counted and wasn't itself searched. There: One C lies 0.63 Å from a 4-fold site of Al, with 3 N at 1.38 to 1.43 Å and 1 Li at 1.99 Å. One Li lies between the sites, with 1 C at 1.99 Å, 3 N at 2.00 to 2.12 Å and 3 Al at 2.43 to 2.62 Å. A 4-fold site of N is empty, 2.51 Å from the C and 1.21 Å from the Li. Those two atoms are 1.99 Å apart. Of the host's other atoms, these have drawn together: Al–Al from 3.07 to 2.55 Å, Al–Al from 3.07 to 2.55 Å and Al–N from 3.08 to 2.04 Å. Its largest moments, in μB, are 0.24 on Li, 0.21 on Al and 0.21 on Al.", "C_N–Li_Al(+4) has a charge correction of 2.7 eV, so its energy is less sure.", "C_N–Li_Al(+4) fits a point charge poorly, so its correction may be off by 0.2 eV, by a rough estimate.", "C_N–Li_Al(+3) is metastable: in r²SCAN the same atoms are 0.74 eV lower as another defect, which isn't counted and wasn't itself searched. There: One C lies 0.65 Å from a 4-fold site of Al, with 3 N at 1.38 to 1.43 Å and 1 Li at 1.96 Å. One Li lies between the sites, with 1 C at 1.96 Å, 3 N at 2.01 to 2.11 Å and 3 Al at 2.40 to 2.61 Å. A 4-fold site of N is empty, 2.53 Å from the C and 1.22 Å from the Li. Those two atoms are 1.96 Å apart. Of the host's other atoms, these have drawn together: Al–N from 3.08 to 2.15 Å.", "C_N–Li_Al(+3) is metastable: in HSE06 the same atoms are 0.85 eV lower as another defect, which isn't counted and wasn't itself searched. There: One C lies 0.65 Å from a 4-fold site of Al, with 3 N at 1.37 to 1.42 Å and 1 Li at 1.97 Å. One Li lies between the sites, with 1 C at 1.97 Å, 3 N at 2.01 to 2.10 Å and 3 Al at 2.41 to 2.61 Å. A 4-fold site of N is empty, 2.54 Å from the C and 1.22 Å from the Li. Those two atoms are 1.97 Å apart. Of the host's other atoms, these have drawn together: Al–N from 3.08 to 2.14 Å.", "C_N–Li_Al(+2) has rearranged so that the C lies 0.82 Å from a site of Al, so its binding and levels aren't those of a plain pair on nearest sites.", "In r²SCAN, at some Fermi levels, the atoms of C_N–Li_Al are lower as another defect of charge +3, which isn't counted. There: One C lies 0.65 Å from a 4-fold site of Al, with 3 N at 1.38 to 1.43 Å and 1 Li at 1.96 Å. One Li lies between the sites, with 1 C at 1.96 Å, 3 N at 2.01 to 2.11 Å and 3 Al at 2.40 to 2.61 Å. A 4-fold site of N is empty, 2.53 Å from the C and 1.22 Å from the Li. Those two atoms are 1.96 Å apart. Of the host's other atoms, these have drawn together: Al–N from 3.08 to 2.15 Å.", "C_N(+5) has a charge correction of 4.5 eV, so its energy is less sure.", "C_N(+5) fits a point charge poorly, so its correction may be off by 0.3 eV, by a rough estimate.", "C_N(+4) has a charge correction of 2.9 eV, so its energy is less sure.", "C_N(+4) fits a point charge poorly, so its correction may be off by 0.2 eV, by a rough estimate.", "Li_Al(+1) has another spin within 0.1 eV, so its spin is undecided.", "Li_Al(+3) has a state in which atoms of the host have joined or left their sites to take the further holes, which isn't counted. It would lie under the less positive charges for a Fermi level below 0.23 eV.", "Li_Al(+4) has a state in which atoms of the host have joined or left their sites to take the further holes, which isn't counted. It would lie under the less positive charges for a Fermi level below 0.09 eV."]}, "run_times": ["search of many r²SCAN relaxations, four at a time, in the small cell, 17 runs (72 atoms): 355 to 1,130 s each on 16 vCPUs (AMD EPYC).", "r²SCAN relaxation, in the main cell, 108 runs: 26 to 178 s each on 8 vCPUs (AMD EPYC, Intel Xeon).", "HSE06 band edges, in the primitive cell (4 atoms): 8 s on 32 vCPUs (AMD EPYC).", "r²SCAN band edges, in the primitive cell, 2 runs (4 atoms): 6 to 10 s each on 32 vCPUs (AMD EPYC).", "HSE06 relaxation, in the main cell, 48 runs: 5 to 28 s each on one H100.", "r²SCAN relaxation, in the large cell: 29 s on 32 vCPUs (AMD EPYC).", "r²SCAN relaxation, in the large cell, 7 runs: 5 to 8 s each on one H100.", "PBE0 relaxation, in the main cell, 8 runs: 4 to 7 s each on one H100.", "PBE0 band edges, in the primitive cell (4 atoms): 9 s on 32 vCPUs (AMD EPYC)."]}